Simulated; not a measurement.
{"formula": "Y6C3SeS2", "space_group": "C2/m", "property": "elastic stiffness", "method": {"name": "r²SCAN, from the stresses under strains of about 1% with the atoms relaxed, at 0 K", "program": "dft", "known_error": "In our tests of r²SCAN on semiconductors and insulators without moments, the bulk modulus was typically 6% from the measured one (167 crystals), and the shear modulus 4%, mostly too high (57). The strained cells have tetrahedra with Blöchl's correction."}, "notes": ["The constants are the independent ones, in Voigt's notation, with x along a and y in the plane of a and b.", "The first three moduli are a polycrystal's, as Hill's means of Reuss's and Voigt's bounds, and they give the sound speeds and the Debye temperature. The hydrostatic bulk modulus is a single crystal's, in the limit of zero pressure. The minimum conductivity is Cahill's estimate of what vibrations alone would carry in the same solid fully disordered, at high temperature, and isn't the crystal's.", "An elastically stable crystal can still have unstable vibrations."], "caution": "The crystal's structure or ground state is in some doubt; see the notes after the results.", "values": {"bulk_modulus_GPa": 108, "shear_modulus_GPa": 77.6, "young_modulus_GPa": 188, "poisson_ratio": 0.21, "elastically_stable": true, "elastic_constants_GPa": {"C11": 222, "C12": 44.0, "C13": 53.8, "C22": 212, "C23": 69.1, "C33": 199, "C44": 91.2, "C55": 78.8, "C66": 66.7, "C15": 9.2, "C25": -1.2, "C35": -4.4, "C46": -4.1}, "density_g_per_cm3": 5.07, "hydrostatic_bulk_modulus_GPa": 108, "bulk_modulus_bounds_GPa": [108, 108], "shear_modulus_bounds_GPa": [76.8, 78.5], "universal_anisotropy_index": 0.11, "bulk_over_shear_modulus": 1.39, "young_moduli_along_x_y_z_GPa": [203, 185, 169], "linear_compressibilities_along_x_y_z_per_TPa": [3.15, 3.04, 3.11], "longitudinal_sound_speed_km_per_s": 6.45, "transverse_sound_speed_km_per_s": 3.91, "mean_sound_speed_km_per_s": 4.32, "debye_temperature_K": 479, "minimum_lattice_thermal_conductivity_W_per_m_K": 1.1}, "structure": {"cell": {"a": 16.783, "b": 3.737, "c": 7.743, "beta": 106.1}, "sites": [["Y", "4i", 0.1588, 0, 0.1048], ["Y", "4i", 0.1773, 0, 0.5625], ["Y", "4i", 0.4907, 0, 0.777], ["C", "2a", 0, 0, 0], ["C", "4i", 0.3325, 0, 0.6681], ["Se", "2c", 0, 0, 0.5], ["S", "4i", 0.3332, 0, 0.1664]], "relaxed_in": "r²SCAN", "starting_structure": "a calculated one from the Alexandria database"}, "ground_state": {"method": "r²SCAN", "program": "dft", "energy_above_hull_meV_per_atom": 5, "magnetic_order": "none"}, "notes_on_the_results": {"notes": ["The remaining notes are on the crystal's structure and ground state.", "In r²SCAN, a gap as narrow as this crystal's is often half the real one, or less."]}, "run_times": {"this_property": ["r²SCAN relaxation in a fixed cell for the elastic constants, 8 runs (12 atoms, 2,048 k-points): from 52 s (4 steps) to 3.2 min (3 steps) on 16 vCPUs (AMD EPYC), summing to 13 min."]}}